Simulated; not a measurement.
{"formula": "Ho2ReC2", "space_group": "Pnma", "property": "vacancy", "of": {"defect": "Re vacancy", "charge": 0}, "method": {"name": "r²SCAN supercell, relaxed in a fixed cell", "program": "our DFT code", "known_error": "In 25 pure metals the vacancy's energy was 0.3 eV from the measured one on average and up to 1.1 eV off; no alloy or metallic compound was checked, and of magnetic compounds only two oxides, whose O vacancies were 0.3 and 0.9 eV too high."}, "notes": ["It is in a supercell of 80 atoms that repeats every 11.8 Å.", "The 4f electrons of Ho are held in the core, so their moments are left out, and their number can't change beside a vacancy.", "In the compound the chemical potential of Re is at most its element's, and wherever it is lower, the vacancy costs less by as much.", "The values leave out spin–orbit coupling.", "The remaining notes are on the crystal's structure and ground state.", "Ho is calculated as trivalent, with its 4f electrons held in the core, so their moment and levels are left out. Its PAW file is pslibrary's, regenerated with an added f projector that was set by agreement with VASP.", "The ground state's values with spin–orbit coupling are our DFT code's without it, plus the changes that VASP finds in r²SCAN, since our DFT code can't add it with our PAW files that hold 4f electrons in the core."], "caution": "Some of these results are doubtful; see the notes after them.", "values": {"formation_energy_with_its_atom_put_in_its_element_eV": 3.65, "the_same_with_no_atom_moved_eV": 5.97, "element_as": "hcp Re (space group P6_3/mmc)", "change_of_net_moment_without_4f_moments_muB": null}, "structure": {"cell": {"a": 6.526, "b": 5.073, "c": 9.798}, "sites": [["Ho", "4c", 0.0334, 0.25, 0.216], ["Ho", "4c", 0.1793, 0.25, 0.5565], ["Re", "4c", 0.2202, 0.25, 0.8662], ["C", "4c", 0.3225, 0.25, 0.049], ["C", "4c", 0.4528, 0.25, 0.7409]], "relaxed_in": "r²SCAN", "starting_structure": "a calculated one from the Materials Project"}, "ground_state": {"method": "r²SCAN", "program": "our DFT code", "energy_above_hull_meV_per_atom": 0, "magnetic_order_without_4f_moments": "none"}, "notes_on_the_results": {"notes": ["The energy with no atom moved is rough, since it adds the gain by relaxing as found on the relaxation's coarser k-points.", "Relaxing moves the nearest atoms: 3 C by between 0.88 Å inwards and 0.32 Å outwards. That counts only the distance from the site, and the whole move is up to 2.18 Å. The distances that shorten by 0.4 Å or more, to under 3.6 Å, are 1 C–C from 3.14 to 1.35 Å, 1 C–Ho from 4.24 to 2.49 Å, 1 C–Ho from 4.92 to 2.89 Å, 1 C–Ho from 4.31 to 2.97 Å, 1 C–Ho from 4.24 to 3.59 Å, 1 C–Re from 4.83 to 3.32 Å and 3 more, which may include new bonds.", "The final run's finer k-points raised the vacancy's energy by 0.10 eV, which is included. A learned potential (PET-OMat) gave DFT its first guess. It also pushed the atoms around this vacancy to look for other minima, and the lowest that it reached in that way led DFT to the form that counts. Such a search can miss a still lower one. Also relaxed: the same site from the undistorted crystal, 1.07 eV higher (its largest move is C's 0.34 Å). That comparison is only on the relaxation's coarser k-points.", "It came out with a moment of 0.6 μB, which isn't settled, since r²SCAN gives false moments to some non-magnetic metals."]}, "run_times": {"this_property": ["The learned potential PET-OMat, relaxations of a supercell with a vacancy (79 atoms, 1 defect position): 62 s on 16 vCPUs (Intel Xeon).", "Our DFT code, r²SCAN relaxation in a fixed cell, 5 runs (16 k-points): from 2.0 min (80 atoms, 5 steps) to 7.9 min (79 atoms, spin-polarised, 4 steps) on 16 vCPUs, summing to 19 min.", "Our DFT code, r²SCAN single point, 6 runs: from 56 s (20 atoms, 500 k-points) to 12 min (79 atoms, 16 k-points, spin-polarised) on 16 vCPUs (Intel Xeon), summing to 45 min.", "Our DFT code, r²SCAN single point (20 atoms, 64 k-points): 27 s on 4 vCPUs (Intel Xeon).", "Our DFT code, r²SCAN single point (79 atoms, 5×5×5 k-mesh, spin-polarised): 27 min on 32 vCPUs (Intel Xeon).", "Together these used 32 vCPU-hours.", "Its runs, timed or not, include those on the perfect crystal, but not any shared ones behind its element's energy."]}}